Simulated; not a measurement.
{"formula": "CsInUBr6", "space_group": "P-31c", "property": "refractive index and optical absorption", "method": {"name": "r²SCAN+U by independent particles, moved to HSE06's gap, without excitons, local fields, phonons or spin–orbit coupling", "program": "dft", "known_error": "We have no test on magnets, and in our tests on 54 other crystals with direct gaps over 1.2 eV, it missed the refractive index measured below the gap by 3% on average."}, "notes": ["In a magnet one shift for all transitions is crude, and those within an ion's own shell, which colour many such crystals, are missing. With uranium, spin–orbit coupling could lower the edge by anything from almost nothing to about 1.2 eV, and no value from this spectrum is corrected for that. If p, d or f levels of uranium form a band edge, spin–orbit coupling mixes them, which can brighten a weak or forbidden transition, though not one that parity forbids, and can shrink the spread between polarisations. r²SCAN+U misplaces the f levels of uranium, so the transitions from or to them are unreliable.", "Spin–orbit coupling, which is left out, splits a partly filled f shell, and may change the gap and this spectrum markedly.", "The onsets share the error of HSE06's gap. We have no test on such magnets, and in our tests on four magnetic dioxides of actinides HSE06 missed the measured gap by 0.3 eV on average.", "The remaining notes are on the crystal's structure and ground state.", "The ground state's moments on uranium are the spins alone, without the orbital moments that spin–orbit coupling brings. The real moments on uranium, and their order, may be quite different, or they may vanish.", "In our tests on UO₂, CeO₂ and CeF₃, the gap in r²SCAN+U was about 1 to 3 eV too narrow (against the measured gaps in Chen and Kaltsoyannis, J. Phys. Chem. C 126, 11426, 2022; Lukens et al., Chemical Science, 2023; and Itoh et al., Journal of Luminescence, 2009).", "With spin–orbit coupling a gap in r²SCAN+U is usually too narrow, so it needn't be nearer the real one than the gap without.", "r²SCAN+U can choose the wrong magnetic order, or give one to a crystal that really has none."], "caution": "Some of these results are doubtful; see the notes after them.", "structure": {"cell": {"a": 8.125, "c": 14.422}, "sites": [["Cs", "2b", 0, 0, 0], ["In", "2c", "1/3", "2/3", 0.25], ["U", "2d", "2/3", "1/3", 0.25], ["Br", "12i", 0.0434, 0.397, 0.6373]], "relaxed_in": "r²SCAN+U (U = 1 eV on uranium)", "starting_structure": "a calculated one from the Alexandria database"}, "values": {"refractive_index_at_long_wavelengths": 1.77, "electronic_permittivity": 3.13, "refractive_index_at_589_nm": 1.84, "refractive_index_at_589_nm_by_polarisation": {"across c": 1.87, "along c": 1.77}, "birefringence_at_long_wavelengths": 0.067, "birefringence_at_589_nm": 0.102, "abbe_number": null, "onset_of_direct_absorption_at_1_per_μm_eV": 2.58, "onset_above_band_gap_eV": 0.03, "onset_of_direct_absorption_at_10_per_μm_eV": 4.01, "direct_absorption_at_589_nm_per_μm": 0, "efficiency_of_an_ideal_solar_cell_0.5_μm_thick_by_direct_absorption_percent": 7.1}, "ground_state": {"method": "r²SCAN+U", "program": "dft", "energy_above_hull_meV_per_atom": 67, "magnetic_order": "ferromagnetic", "kind_of_order_is_decided_in_this_method": false}, "notes_on_the_results": {"notes": ["Every transition is moved up by 1.13 eV, which makes the least direct gap 2.57 eV, as in HSE06. The band gap in HSE06 is 2.54 eV, and without phonons nothing is absorbed between the two.", "The transition across r²SCAN+U's least direct gap, at Γ, is weak: its Kane energy 2|p|²/m is 0.02 eV, as a mean over polarisations (0.04 across c and 0.00 along c). Several states lie at each end, and the Kane energy is summed over those at one end. The first transition at that point whose mean Kane energy is 1 eV or more lies 2.37 eV higher.", "Some polarisation reaches 1 per μm at 2.57 eV, but from 2.84 to 3.08 eV none does, and only at 3.90 eV do they all. By axis, it is first reached at 2.57 eV across c and 3.90 eV along c. In between, the strongest absorption falls back to 0.00 per μm, at 2.93 eV.", "Up to 10 eV, the mean ε₂, smoothed by 0.1 eV, has 7 peaks, of which the lowest in energy and the most prominent are 0.45 at 2.7 eV, 2.5 at 5.0 eV, 4.7 at 5.7 eV and 4.4 at 7.5 eV.", "The mean index rises by 0.1361 from 656 to 486 nm, for an Abbe number of 6.1, which doesn't count, since the crystal absorbs at or near those wavelengths.", "Sunlight (AM1.5G) offers 5.7 mA/cm² above the band gap of 2.54 eV, of which a film 500 nm thick on a mirror, with no reflection at its front, absorbs 3.5. With only the radiative loss of a perfect absorber with that gap, a film's efficiency would be 7.1%.", "A weaker band lies below the main absorption, and the onset at 1 per μm may be either's.", "The remaining notes are on the crystal's structure and ground state.", "The magnetic order is undecided, since the lowest states are too close to rank with confidence. The spins lie 8.1 Å or more apart and hardly couple, so they would be paramagnetic at all but the lowest temperatures."]}, "run_times": {"this_property": ["HSE06 single point with band energies, 2 runs (18 atoms, 12 k-points, bands at 3 k-points, spin-polarised): 4.2 to 4.9 min each on 32 vCPUs (Intel Xeon).", "PBEsol+U single point, 2 runs (18 atoms, 4 k-points, spin-polarised): 27 to 43 s each on 4 vCPUs (Intel Xeon).", "PBEsol+U search for the lowest filling of the orbitals (18 atoms, 4 k-points, spin-polarised, light settings): 81 s on 4 vCPUs (Intel Xeon).", "r²SCAN+U single point with independent-particle optics, 2 runs (18 atoms, 75 k-points, spin-polarised): 74 s (1 k-point for the optics, 58 empty bands) and 22 min (159 empty bands, k·p interpolation between the k-points) on 16 vCPUs (Intel Xeon).", "Together these used 11 vCPU-hours."]}}